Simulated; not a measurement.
{"formula": "Tl2Ba2CaCu2O8", "space_group": "I4/mmm", "property": "sound speeds, the Debye temperature, and rough estimates of the thermal conductivity", "method": {"name": "Christoffel's equation for sound, starting from the crystal as relaxed in LAK", "program": "VASP 6.6.1", "in_general": "The elastic constants, from strained cells in the ground state's own method, give the speeds and the Debye temperature. Cahill's model gives the conductivity of a glass, and Slack's formula a rough one for the crystal, with no scattering calculated and the anharmonicity guessed from Poisson's ratio. In our test on 51 measured crystals, with r²SCAN's elastic constants, Slack's was typically off by a factor of 2.6, either way. The ground state's own program gives the stresses. Our own scripts fit the elastic constants to them, and apply the published formulas.", "caveats": ["The ground state's runs didn't search the filling of the open d or f shell, so a state of lower energy, perhaps with a gap, may have been missed."]}, "values": {"longitudinal_sound_speed_of_a_polycrystal_in_km/s": null, "shear_sound_speed_of_a_polycrystal_in_km/s": null, "Debye_mean_of_the_sound_speeds_in_km/s": null, "highest_sound_speed_in_any_direction_in_km/s": null, "lowest_sound_speed_in_any_direction_in_km/s": null, "acoustic_impedance_of_a_polycrystal_in_MRayl": null, "Debye_temperature_from_the_elastic_constants_in_K": null, "least_lattice_thermal_conductivity_at_300_K_by_Cahill's_model_in_W/(m_K)": null, "lattice_thermal_conductivity_at_300_K_by_Slack's_formula_in_W/(m_K)": null}, "structure": {"cell": {"a": 3.907, "c": 30.265}, "sites": [["Tl", "4e", 0, 0, 0.2879], ["Ba", "4e", 0, 0, 0.1162], ["Ca", "2a", 0, 0, 0], ["Cu", "4e", 0, 0, 0.4492], ["O", "4e", 0, 0, 0.2199], ["O", "4e", 0, 0, 0.3543], ["O", "8g", 0, 0.5, 0.0518]], "relaxed_in": "LAK", "starting_structure": "a calculated one from the Materials Project"}, "notes_on_the_results": {"notes": ["Sound, from the elastic constants by VASP's LAK: not settled, since a strained cell's calculation failed."]}, "run_times": {"this_calculation": ["The learned potential PET-OMat, finite-difference Hessian to precondition DFT's relaxation, 3 runs (30 atoms): 11 to 12 s each on 4 vCPUs (Intel Xeon), summing to 35 s.", "VASP, LAK relaxation in a fixed cell for the elastic constants (30 atoms, 9×9×9 k-mesh, spin-polarised, 12 steps): 9.8 h on 32 vCPUs (Intel Xeon).", "VASP, LAK relaxation in a fixed cell for the elastic constants, unfinished (30 atoms, 9×9×9 k-mesh, spin-polarised): 10 h on 32 vCPUs (Intel Xeon).", "Together these used 635 vCPU-hours."]}}